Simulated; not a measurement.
{"formula": "HgBeSe2", "space_group": "Pna2_1", "property": "point defect", "of": {"defect": "F on Se's site", "site": ["Se", "4a", 0.0536, 0.5962, 0.6653]}, "method": {"name": "r²SCAN supercell at one k-point, searched from several starting structures in PBEsol, corrected for its size, and set against HSE06's band edges", "program": "VASP 6.6.1, with our DFT code for the band edges and the permittivity, and pydefect 0.10.1 for the correction"}, "notes": ["F₂ is taken as no richer than at 1000 K and 1 bar, and all else is at 0 K.", "Only the nearest neighbours are listed, so longer bonds may be left out.", "The remaining notes are on the crystal's structure and ground state.", "The gap in r²SCAN is typically 20 to 30% too narrow, by our tests.", "With spin–orbit coupling a gap in r²SCAN is usually too narrow, so it needn't be nearer the real one than the gap without."], "caution": "Some of these results are doubtful; see the notes after them.", "values": {"host_band_gap_eV": 1.92, "stable_charges": [1, -1], "transition_levels": [{"charges": "+1/-1", "above_valence_band_eV": 1.2, "below_conduction_band_eV": 0.72}], "formation_energy_with_fermi_level_at_valence_band_top_eV": {"+1": 0.48, "-1": 2.88, "-2": 5.46, "-3": 7.46}, "formation_energy_with_fermi_level_in_mid_gap_eV": 1.44, "growth_for_these_energies": {"favours_the_defect": "most", "chemical_potentials_from_elements_at_0_K_eV": {"F": -4.58, "Se": -0.52}, "in_equilibrium_with": ["the phases into which the crystal would decompose, in its place", "elemental Hg", "solid BeSe from the Materials Project", "solid HgSe from the Materials Project", "solid BeF₂ from the Materials Project"]}}, "structure": {"cell": {"a": 6.797, "b": 8.027, "c": 6.567}, "sites": [["Hg", "4a", 0.0879, 0.1249, 0], ["Be", "4a", 0.0712, 0.6256, 0.0068], ["Se", "4a", 0.0536, 0.5962, 0.6653], ["Se", "4a", 0.1103, 0.1527, 0.5978]], "relaxed_in": "r²SCAN", "starting_structure": "a calculated one from the Alexandria database"}, "ground_state": {"method": "r²SCAN", "program": "our DFT code", "energy_above_hull_meV_per_atom": 30, "magnetic_order": "none"}, "notes_on_the_results": {"notes": ["Charges from +1 to −3 were calculated, in a supercell of 48 atoms whose images lie 9.5 Å apart. There, at one mean-value k-point, away from Γ, VASP relaxed 20 defect structures with PBEsol, and then, with r²SCAN, the best at each charge that the defect held. A relaxation stops, often at its first step in the second functional, once it is predicted to gain under 4 meV more in the first or 8 meV in the second, and that gain is counted. One that runs out of steps may have up to 50 meV left. The size correction (after Kumagai and Oba) uses a static permittivity of 13.3 to 14.6 by axis. Of two sites it is on the one that is lowest at a charge of +1, by 0.01 eV in PBEsol. Its other charges were started only there, and on another site its levels may differ.", "Aligned by the mean electrostatic potential, HSE06's valence-band top lies 0.29 eV below r²SCAN's, and its conduction-band bottom 0.18 eV above r²SCAN's, whose gap is 1.45 eV with the supercell's settings. These values leave out spin–orbit coupling, which narrows the ground state's gap by 0.10 eV. Unless it is said below, a deep level stays put while those edges move, so its depth changes by that edge's shift.", "The level (+1/−1) takes more than one electron at once (negative U), and there the charge 0 lies 0.34 eV higher with its electron self-trapped (and its self-interaction taken out).", "At a charge of +1, it has 2 Be at 1.63 Å, where Se had 2 Be at 2.23 to 2.26 Å and 2 Hg at 2.67 Å (of which 2 Hg are now 3.63 to 3.74 Å away), and lies 0.7 Å off the site. At a charge of −1, it has 2 Be at 1.62 Å, where Se had 2 Be at 2.23 to 2.26 Å and 2 Hg at 2.67 Å (of which 2 Hg are now 3.01 to 3.04 Å away), and lies 1.0 Å off the site, and one Hg atom has moved 0.8 Å towards the defect's site.", "At a charge of −3 it or the atoms near it can rearrange, but the best such structure that was found misses being stable by 0.74 eV where it comes nearest: it has 2 Be at 1.54 Å, where Se had 2 Be at 2.23 to 2.26 Å and 2 Hg at 2.67 Å (of which 2 Hg are now 2.97 to 3.05 Å away), and lies 1.2 Å off the site, and one Be atom has moved 1.4 Å towards the defect's site.", "These energies put the crystal 30 meV per atom above its competing phases of other formulas, so it is taken as level with them, which narrows the chemical potentials' range or fixes them.", "The following capture's numbers are only for information, and aren't settled, since one of its two states is never stable. At a charge of 0 the defect can capture a hole from the valence-band top, which frees 1.54 eV. The atoms then move, by 14.9 amu^½ Å in mass-weighted distance, and give 0.96 eV to phonons, so the emission peaks at 0.58 eV. Of that relaxation, 0.09 eV is the correction for the cell's size, mostly for the ions' polarisation beyond it. The motion and its forces are only those within the cell. By the forces that set off that motion, the phonons' mean energy is 15 meV, and so the Huang–Rhys factor is 66. That makes the band 0.28 eV wide at half its height in the cold, and 0.53 eV at 300 K. The two states' parabolas cross 0.09 eV up, which is the classical barrier to capture without light. Any error in HSE06's gap passes into these energies. This capture is at the level (+1/0), 1.54 eV above the valence-band top and 0.38 eV below the conduction-band bottom. That isn't among the levels above, since the state at a charge of 0 misses being stable by 0.34 eV where it comes nearest. In that state the electron traps itself. 36% of its orbital is on one Hg, with 34% in all on three Se nearby. The Hg's 3 bonds to Se, of 2.59 Å, lengthen by between 0.19 and 0.32 Å. The Hg moves 0.95 Å relative to those neighbours.", "With the Fermi level at the valence-band top, the formation energy is 2.02 eV at a charge of 0. By these runs that charge is never stable."], "on_the_method": {"known_error": "Twenty donors' levels were 0.15 eV from measured ones on average, but the seven deeper than 0.1 eV were 0.4 off and the worst 1.4; formation energies were 0.5 eV off for Schottky and Frenkel pairs, nearly all in halides, and a like calculation of neutral oxygen vacancies was 0.8 eV off."}}, "run_times": {"this_property": ["Our DFT code, r²SCAN single point (16 atoms, 36 k-points): 16 s on 4 vCPUs (AMD EPYC).", "Our DFT code, HSE06 single point (16 atoms, 54 k-points): 5.3 min on 16 vCPUs (Intel Xeon).", "Our DFT code, r²SCAN single point with band energies (16 atoms, 54 k-points, bands at 4 k-points): 27 s on 4 vCPUs (AMD EPYC).", "Our DFT code, r²SCAN DFPT Γ-point phonons, permittivity and Born charges with their ground state (16 atoms, 72 k-points, further k-points of its own for the field's response): 3.0 min on 16 vCPUs (AMD EPYC).", "pydefect, finite-size charge corrections, 27 runs: 2 to 4 s each on 4 vCPUs (AMD EPYC), summing to 72 s.", "Its runs, timed or not, include those on the perfect crystal, and any on an element, but not those behind its hull of competing phases."]}}